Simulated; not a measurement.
{"formula": "LiCu2TaSe4", "space_group": "P-42m", "property": "refractive index and optical absorption", "method": {"name": "r²SCAN+rVV10 by independent particles, moved to HSE06's gap, without excitons, local fields, phonons or spin–orbit coupling", "program": "dft", "known_error": "In our tests on 54 crystals with direct gaps over 1.2 eV, it missed the refractive index measured below the gap by 3% on average, while Abbe numbers were about a quarter too high, and absorption near the edge was often only half the measured."}, "notes": ["The onsets share the error of HSE06's gap. In our tests on nine compounds of Cu with an early transition metal, HSE06 was usually too wide, by 0.3 eV on average, and in two such oxides of Ag it was within 0.25.", "The remaining notes are on the crystal's structure and ground state.", "r²SCAN+rVV10 puts Cu's and Ag's filled d levels too high, so such a compound's gap is typically 0.6 to 1.1 eV too narrow, and can close."], "caution": "Some of these results are doubtful; see the notes after them.", "structure": {"cell": {"a": 5.605, "c": 6.143}, "sites": [["Li", "1a", 0, 0, 0], ["Cu", "2f", 0.5, 0, 0.5], ["Ta", "1c", 0, 0, 0.5], ["Se", "4n", 0.2495, 0.2495, 0.2697]], "relaxed_in": "r²SCAN+rVV10", "starting_structure": "a calculated one, made by putting other elements into a structure from the Materials Project or the Crystallography Open Database and relaxing it with the learned potential PET-OMat"}, "values": {"refractive_index_at_long_wavelengths": 2.44, "electronic_permittivity": 5.93, "refractive_index_at_589_nm": 2.62, "refractive_index_at_589_nm_by_polarisation": {"across c": 2.7, "along c": 2.45}, "birefringence_at_long_wavelengths": 0.189, "birefringence_at_589_nm": 0.249, "abbe_number": null, "onset_of_direct_absorption_at_1_per_μm_eV": 3.03, "onset_above_band_gap_eV": 0.67, "onset_of_direct_absorption_at_10_per_μm_eV": 3.34, "direct_absorption_at_589_nm_per_μm": 0, "efficiency_of_an_ideal_solar_cell_0.5_μm_thick_by_direct_absorption_percent": 3.3}, "ground_state": {"method": "r²SCAN+rVV10", "program": "dft", "energy_above_hull_meV_per_atom": 20, "magnetic_order": "none"}, "notes_on_the_results": {"notes": ["Every transition is moved up by 0.73 eV, which makes the least direct gap 2.81 eV, as in HSE06. The band gap in HSE06 is 2.36 eV, and without phonons nothing is absorbed between the two.", "The transition across r²SCAN+rVV10's least direct gap, at M, is forbidden or nearly so: its Kane energy 2|p|²/m is under 0.01 eV. No transition at that point up to 3.0 eV higher has a mean Kane energy of 1 eV.", "The polarisations' onsets lie close together: their spread, from where one reaches 1 per μm to where all do, is 0.01 eV.", "Up to 10 eV, the mean ε₂, smoothed by 0.1 eV, has peaks of 7.2 at 4.2 eV, 7.9 at 4.7 eV, 5.9 at 6.6 eV and 5.8 at 8.8 eV.", "The mean index rises by 0.1802 from 656 to 486 nm, for an Abbe number of 9.0, which doesn't count, since with phonons the crystal would absorb some of that light across its indirect gap.", "Sunlight (AM1.5G) offers 8.1 mA/cm² above the band gap of 2.36 eV, of which a film 500 nm thick on a mirror, with no reflection at its front, absorbs 1.8 by direct transitions. With only the radiative loss of a perfect absorber with that gap, a film's efficiency would be 3.3%. With so indirect a gap a real film also absorbs with a phonon's help, as silicon does, and could be far more efficient."]}, "run_times": {"this_property": ["HSE06 single point with band energies (8 atoms, 54 k-points, bands at 5 k-points): 29 s on 16 vCPUs (Intel Xeon).", "r²SCAN+rVV10 single point with independent-particle optics (8 atoms, 5×5×5 k-mesh, 100 bands, k·p interpolation between the k-points): 56 s on 4 vCPUs (Intel Xeon).", "r²SCAN+rVV10 single point with independent-particle optics (8 atoms, 5×5×5 k-mesh, 1 k-point for the optics, 20 empty bands): 41 s on 4 vCPUs (Intel Xeon).", "Together these used 14 vCPU-minutes."]}}